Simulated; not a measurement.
{"formula": "Ga2AlTe3", "space_group": "C2/m", "property": "orbital make-up of the electronic states", "method": {"name": "r²SCAN+rVV10, with Löwdin's projections of the states", "program": "our DFT code", "known_error": "In our tests on 61 crystals, our DFT code and VASP agreed within 0.05 eV on a centre and 1 point on a share nine times in ten, but another choice of orbitals often changes a share by 10 to 60% of itself, and typically moves a centre by 0.1 eV, or by 0.3 for an early metal's d and 0.7 for a metal's p."}, "notes": ["Our DFT code projects the states on free atoms' orbitals, made orthogonal by Löwdin's method, and our own script averages over energy, so counts and shares are approximate.", "A shell's centre is the mean energy of the middle 80% of its filled states, over all its element's atoms, and its marks are the means around their 10% and 90% points. Its count includes its share of the bonds, so a formally empty shell has one too.", "Energies are from the valence-band top, and states are counted down to −17 eV. A shell may have gaps between its marks, so its centre is a mean and needn't be a level. Weight in a distant band can pull a mark far out, and the centre too.", "The shares of the highest filled and the lowest empty state are means over any states that are degenerate with them. Those within 0.3 eV can differ, since a flatter band nearby can outweigh that state.", "The rest of the states lies in shells that aren't named, such as most elements' outer s, or in no orbital, as between the atoms.", "These states are calculated without spin–orbit coupling, which would split Te 5p.", "The remaining notes are on the crystal's structure and ground state.", "The gap in r²SCAN+rVV10 is typically 20 to 30% too narrow, by our tests."], "structure": {"cell": {"a": 17.776, "b": 4.091, "c": 10.638, "beta": 106.62}, "sites": [["Ga", "4i", 0.0625, 0, 0.0847], ["Ga", "4i", 0.3576, 0, 0.5861], ["Al", "4i", 0.2568, 0, 0.7044], ["Te", "4i", 0.0433, 0, 0.3246], ["Te", "4i", 0.342, 0, 0.3282], ["Te", "4i", 0.3471, 0, 0.9498]], "relaxed_in": "r²SCAN+rVV10", "starting_structure": "a calculated one, made by putting other elements into a structure from the Materials Project or the Crystallography Open Database and relaxing it with the learned potential PET-OMat"}, "values": {"filled_shells": {"Ga 4s": {"electrons_per_atom": 1.2, "centre_eV": -6.35, "lower_mark_eV": -10.7, "upper_mark_eV": -2.7}, "Ga 4p": {"electrons_per_atom": 1.9, "centre_eV": null, "lower_mark_eV": null, "upper_mark_eV": -1.0}, "Al 3p": {"electrons_per_atom": 1.9, "centre_eV": null, "lower_mark_eV": null, "upper_mark_eV": -1.1}, "Te 5s": {"electrons_per_atom": 1.7, "centre_eV": -11.1, "lower_mark_eV": -12.1, "upper_mark_eV": -6.3}, "Te 5p": {"electrons_per_atom": 4.2, "centre_eV": -2.67, "lower_mark_eV": -5.6, "upper_mark_eV": -1.1}}, "shares_within_0.3_eV_of_the_valence_band_top_percent": {"Te 5p": 66, "Ga 4p": 14, "Al 3p": 9, "Ga 4s": 4, "Te 5s": 2, "the rest": 4}, "shares_within_0.3_eV_of_the_conduction_band_bottom_percent": {"Te 5p": 34, "Ga 4s": 30, "Ga 4p": 14, "Al 3p": 7, "Te 5s": 5, "the rest": 10}, "shares_of_the_highest_filled_state_percent": {"Te 5p": 65, "Ga 4p": 16, "Al 3p": 9, "Ga 4s": 5, "Te 5s": 2, "the rest": 3}, "shares_of_the_lowest_empty_state_percent": {"Te 5p": 31, "Ga 4s": 31, "Ga 4p": 19, "Te 5s": 9, "Al 3p": 5, "the rest": 6}}, "ground_state": {"method": "r²SCAN+rVV10", "program": "our DFT code", "energy_above_hull_meV_per_atom": 0, "magnetic_order": "none"}, "notes_on_the_results": {"notes": ["Part of Ga 4p lies far down, among the s bands, which pull its lower mark down to −11.3 eV, and can pull its centre too, which comes out at −3.87 eV, so neither is given as a value.", "Part of Al 3p lies far down, among the s bands, which pull its lower mark down to −11.5 eV, and can pull its centre too, which comes out at −4.33 eV, so neither is given as a value."]}, "run_times": {"this_property": ["Our DFT code, r²SCAN+rVV10 single point with density of states (12 atoms, 147 k-points, 1,176-point k-mesh for the density of states): 70 s on 16 vCPUs (AMD EPYC)."]}}